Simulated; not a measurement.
{"step": "Ni(tmeda)Cl2* + AlH(CH3)2* → Ni(tmeda)Cl* + AlH(CH3)2Cl*", "abbreviations": {"tmeda": "tetramethylethylenediamine, C6H16N2"}, "face": "NiAl(100)", "about": "Part of a network of reactions for the thermal atomic layer deposition of NiAl on itself. The slab was cut from the crystal at rev-vdW-DF2's lattice (a = 2.881 Å), and is 8.6 Å thick, with its lowest 57% of atoms held and Al outermost. In rev-vdW-DF2 its surface energy is 26% above that of the lowest face that was tried, (110), at chemical potentials midway between those of the film's equilibria with its two neighbouring solids. In rev-vdW-DF2's tests of this slab with Cl, CO and an adatom, a finer k-mesh than the energies' moved an energy of adsorption by up to 0.02 eV (1.4%), a wider cell (where the site was the same) by 0.007 eV (0.4%), and more held layers by 0.03 eV (1.9%), where the percentages are of those energies' mean size.", "method": "Plane-wave PAW DFT in our DFT code. rev-vdW-DF2 made the structures and vibrations, from starts that learned potentials proposed, and r²SCAN+rVV10, optB88-vdW and RPBE are single points on those structures. optB88-vdW is close kin to rev-vdW-DF2, so their agreement shows little, and RPBE has no dispersion, so it binds large fragments too weakly. A star marks what is adsorbed. Each fragment is alone in its cell on a clean face, where a film that grows is crowded and rough. Energies are electronic, with no zero-point energy unless they say so. The slab is Al72Ni54, with its lowest 72 atoms held, in a cell of 1.49 nm² by 30 Å, with a dipole correction. Its k-mesh is 2×2 shifted for structures and 3×3 shifted for energies, which are extrapolated from a Gaussian smearing of 0.2 eV. Each energy had a search for lower electronic states. rev-vdW-DF2's also tested for a magnet, and the other methods have spin only where it found one. Wavenumbers are with the slab held still, so by the reduced mass the stretch of a bond to one of its atoms is too low, by up to about half where that atom is much the lighter. Reactants and products are each at their lowest found, and apart, from runs that aren't among those timed here. For a metal complex that any cycle doses, a whole silane, H2, O2, O3 and N2O, that is only among the forms in which it lands from the gas. Atoms count as bonded within 1.22 times the sum of their covalent radii plus 0.1 Å, and hollows of different stacking aren't told apart.", "search": "The learned potential PET-MAD began 36 scans and 80 guesses with the bonds half made, and refined the lowest, which it also tried at 24 other places. Another learned potential climbed from 32 copies of the lowest tops. A second search began from a low pose of Ni(tmeda)Cl2* that DFT had relaxed. DFT tried 4 of the lowest paths, and a lower one may exist. Moves between sites and conformers are taken to be faster than the step. One calculator jumped between all these structures, which is the likely cause of any warning on its trajectory's energy.", "known_errors": ["Against 15 barriers of small molecules on Ru, Rh, Ir and NiAl, derived from measurements (three are those of functionals that match molecular beams, one of them RPBE), the mean absolute error was 0.41 eV (46% of the mean size) in rev-vdW-DF2, 0.50 (55%) in r²SCAN+rVV10, 0.35 (39%) in optB88-vdW and 0.16 (18%) in RPBE. On average rev-vdW-DF2 put the 7 from the gas 0.56 eV (77%) too low, the 5 splittings on the surface 0.29 eV (31%) too low and the 3 recombinations 0.28 eV (22%) too high. In rev-vdW-DF2, 29 differences between them of over 0.2 eV (0.87 on average) were 58% off, and 86% had the right sign. So rev-vdW-DF2 missed our pass mark (0.2 eV and 25%, with differences under 50% off and 85% right in sign). RPBE met it. Trends between faces are barely tested. No measured case had a halogen, a precursor or a large ligand, or was on Mo or a silicide.", "In all 26 whole reactions that were checked against tabulated enthalpies (of metal halides, carbonyls and RuO₄), all four methods put the way from the gaseous precursor to the film too far uphill, by a mean 1.6 to 1.9 eV a molecule (47% to 57% of the mean size). Their spread doesn't show this error, and how it's shared among the steps is unknown.", "A random 162 steps were searched again on PET-MAD alone, about three times as hard and from another seed. In rev-vdW-DF2 its top was over 0.1 eV lower (about 14% of a typical barrier) in 24, and that much higher in 11. Only 10 of the lower ones were converged saddles that lead to the products, and those were at most 0.5 eV lower.", "As a test of the program alone, VASP made r²SCAN+rVV10 single points on the same structures for 1099 steps of smaller fragments without spin. Its barriers differed from our DFT code's by a mean 0.004 eV (0.6% of their mean size), and by at most 0.03."], "outcome": "On the lowest proposed path DFT couldn't converge this step's saddle, so the barrier is only an estimate, which may be too high or too low. The top is no stationary point: DFT relaxed it with its reacting coordinates held where PET-MAD's path was highest, and with springs on any other bond within the adsorbate that was about to part. ", "reaction_energy_eV": {"rev-vdW-DF2": -0.16, "r²SCAN+rVV10": -0.03, "optB88-vdW": -0.18, "RPBE": -0.17, "range": "0.15 eV, 111% of their mean size (0.15 eV without RPBE)", "signs": "too near zero to tell"}, "in_rev-vdW-DF2": {"apart": {"Ni(tmeda)Cl2*": "Ni to 4 Al; N to 1 Al; Cl to 1 Al (×2)", "AlH(CH3)2*": "Al to 4 Al; C to 1 Al; H to 1 Al", "AlH(CH3)2Cl*": "Al to 3 Al; C to 1 Al; Cl to 1 Al; H to 1 Al", "Ni(tmeda)Cl*": "Ni to 4 Al and 1 Ni; N to 1 Al; Cl to 1 Al"}, "at_the_top": {"bonds_to_the_slab_Å": {"Ni1–Al(s)": [2.35, 2.4, 2.55, 2.6], "Ni1–Ni(s)": [2.74], "N17–Al(s)": [2.28], "Cl26–Al(s)": [2.39, 2.62], "Cl27–Al(s)": [2.27], "Al28–Al(s)": [2.67, 2.8, 2.96, 2.97], "C33–Al(s)": [2.19], "H37–Al(s)": [1.69]}, "own_bonds_Å": {"Ni1–N6": 2.1, "C2–N6": 1.48, "N6–C7": 1.49, "N6–C11": 1.49, "C11–C14": 1.52, "C14–N17": 1.5, "N17–C18": 1.49, "N17–C22": 1.49, "Ni1–Cl27": 2.44, "Al28–C29": 1.98, "Al28–C33": 2.18, "Al28–H37": 1.84}, "bader_charge_e": -3.68, "bader_charges_e": {"Ni1": -0.86, "C2": 0.3, "N6": -0.92, "C7": 0.28, "C11": 0.29, "C14": 0.27, "N17": -1.08, "C18": 0.26, "C22": 0.27, "Cl26": -0.85, "Cl27": -0.79, "Al28": 1.34, "C29": -0.68, "C33": -0.91}, "work_function_eV": {"clean": 4.24, "with_it": 3.16}, "d_band_centre_of_the_bonded_atoms_when_clean_eV": -1.96, "largest_move_of_a_slab_atom_Å": 0.16, "wavenumbers_cm-1": "36i 59 67 72 74 78 82 108 114 127 132 140 144 149 150 158 160 164 193 196 201 205 215 218 241 259 263 284 285 296 308 336 341 347 371 437 450 472 487 517 519 593 606 641 649 661 779 803 846 912 953 968 993 1003 1048 1054 1077 1088 1116 1129 1160 1167 1172 1186 1210 1221 1261 1291 1328 1366 1372 1375 1383 1390 1394 1401 1404 1408 1417 1419 1421 1425 1433 1437 1438 1446 1447 1455 1507 2859 2864 2869 2880 2893 2895 2896 2900 2916 2924 2925 2964 2977 2983 2985 3002 3003 3010 3011 3021 3031 3061", "structure_Å": "Ni1 0.00 0.00 1.37; C2 0.11 -0.39 4.34; H3 -0.62 -1.19 4.21; H4 0.69 -0.56 5.27; H5 -0.44 0.56 4.42; N6 1.02 -0.32 3.18; C7 1.92 0.85 3.40; H8 1.34 1.77 3.35; H9 2.69 0.88 2.61; H10 2.42 0.77 4.38; C11 1.87 -1.54 3.13; H12 2.51 -1.55 4.03; H13 2.53 -1.44 2.25; C14 1.06 -2.82 3.04; H15 0.15 -2.65 2.43; H16 0.74 -3.14 4.04; N17 1.79 -3.98 2.42; C18 1.02 -5.20 2.80; H19 1.01 -5.30 3.90; H20 -0.02 -5.10 2.44; H21 1.49 -6.08 2.35; C22 3.14 -4.11 3.02; H23 3.60 -5.04 2.66; H24 3.06 -4.14 4.12; H25 3.78 -3.27 2.71; Cl26 -0.85 3.28 2.03; Cl27 -2.26 0.01 2.29; Al28 -4.31 4.03 2.00; C29 -3.72 4.06 3.89; H30 -2.76 4.59 3.98; H31 -4.46 4.57 4.54; H32 -3.57 3.04 4.27; C33 -6.47 4.23 2.22; H34 -6.35 3.38 2.92; H35 -7.53 4.13 1.92; H36 -6.41 5.18 2.77; H37 -4.21 5.84 1.68; Ni(s) -0.21 0.14 -1.36; Al(s) -0.20 -1.91 -0.06; Al(s) -0.15 2.17 0.04; Al(s) 1.86 0.13 -0.06; Al(s) -2.22 0.13 0.03; Al(s) 1.91 -3.90 0.14; Al(s) -2.18 4.12 -0.06; Al(s) -4.22 6.24 0.03; Al(s) -6.30 4.18 0.04; Al(s) -4.20 2.21 0.05"}}, "notes": ["Whatever has over nine atoms other than H is in a wider cell than the rest. Each energy is taken against its own cell's clean slab."], "run_times": ["a search for a fragment's poses with the learned potential PET-MAD (153 atoms): 1,703 s on 16 vCPUs (AMD EPYC).", "a search for a step's saddles with the learned potential PET-MAD, 2 runs (163 atoms): 2,238 to 8,359 s each on 16 vCPUs (AMD EPYC).", "rev-vdW-DF2 search for a saddle and its ends in our DFT code, with the learned potential PET-MAD choosing the steps, 4 runs (163 atoms): 1,455 to 15,463 s each on 16 vCPUs (AMD EPYC, Intel Xeon).", "rev-vdW-DF2 relaxation of a slab in our DFT code (126 atoms): 69 s on 16 vCPUs (Intel Xeon).", "rev-vdW-DF2 single point on a slab in our DFT code, with a search for lower electronic states, 3 runs (126 to 163 atoms): 56 to 1,028 s each on 16 vCPUs (AMD EPYC, Intel Xeon).", "r²SCAN+rVV10 single point on a slab in our DFT code, with a search for lower electronic states, 2 runs (126 to 163 atoms): 332 to 351 s each on 16 vCPUs (AMD EPYC).", "optB88-vdW single point on a slab in our DFT code, with a search for lower electronic states, 2 runs (126 to 163 atoms): 259 to 435 s each on 16 vCPUs (Intel Xeon).", "RPBE single point on a slab in our DFT code, with a search for lower electronic states, 2 runs (126 to 163 atoms): 76 to 144 s each on 16 vCPUs (AMD EPYC, Intel Xeon).", "searches for saddles and their ends with a learned potential, and not DFT (163 atoms): 40 s on one shared H100.", "rev-vdW-DF2 relaxation of a held top in our DFT code, with the learned potential PET-MAD choosing the steps, 2 runs (163 atoms): 211 to 432 s each on 16 vCPUs (AMD EPYC, Intel Xeon).", "rev-vdW-DF2 force constants of an adsorbate by finite differences in our DFT code, 7 runs (163 atoms): 815 to 5,414 s each on 16 vCPUs (AMD EPYC, Intel Xeon)."]}